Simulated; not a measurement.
{"formula": "RbCuZrS3", "space_group": "Cmcm", "property": "relaxed structure and ground state", "method": {"name": "LAK", "program": "VASP 6.6.1", "in_general": "The crystal is relaxed with density functional theory in VASP, a plane-wave PAW code, using LAK, a meta-GGA functional, with spin. DFT starts from a learned potential's guess (PET-MAD or PET-OMat) where that lies near the starting structure, and from the starting structure too where the guess goes far. A few collinear magnetic orders are tried wherever a moment survives, and the relaxation keeps the starting symmetry unless such an order lowers it. All this is at 0 K, for perfectly ordered crystals, without zero-point energy, spin–orbit coupling, a Hubbard U or long-range dispersion forces. VASP gives the energies, forces and stresses, and our own optimiser moves the atoms and the cell, with the stress corrected for the finite cutoff."}, "structure": {"cell": {"a": 3.816, "b": 14.694, "c": 9.942}, "sites": [["Rb", "4c", 0, 0.2584, 0.25], ["Cu", "4c", 0, 0.5368, 0.25], ["Zr", "4a", 0, 0, 0], ["S", "4c", 0, 0.9424, 0.25], ["S", "8f", 0, 0.3829, 0.5511]], "relaxed_in": "LAK", "starting_structure": "a calculated one from the Alexandria database", "before_relaxation": {"space_group": "Cmcm", "cell": {"a": 3.785, "b": 14.941, "c": 9.861}, "sites": [["Rb", "4c", 0, 0.2562, 0.25], ["Cu", "4c", 0, 0.5328, 0.25], ["Zr", "4a", 0, 0, 0], ["S", "4c", 0, 0.94, 0.25], ["S", "8f", 0, 0.385, 0.5535]]}}, "values": {"volume_Å3_per_atom": 23.23, "density_g_per_cm3": 4.01, "formation_energy_eV_per_atom": -1.503, "band_gap_eV": 0.99, "least_direct_gap_eV": 0.99, "magnetic_order": "none"}, "notes_on_the_results": {"notes": ["Relaxed RbCuZrS₃: space group Cmcm, 12 atoms in the primitive cell, 23.23 Å³ per atom, 4.01 g/cm³", "Neighbours: Rb has 8 S (2 at 3.31, 4 at 3.44 and 2 at 3.51 Å). Cu has 4 S (2 at 2.30 and 2 at 2.36 Å) and 4 Zr at 3.18 Å [CuS₄ tetrahedron, angles 108 to 118°]. Zr has 6 S (4 at 2.62 and 2 at 2.63 Å) and 4 Cu at 3.18 Å [ZrS₆ octahedron, angles 86 to 94°]. S1 has 2 Cu at 2.36 Å (108° apart), 2 Zr at 2.63 Å and 2 Rb at 3.31 Å. S2 has 1 Cu at 2.30 Å, 2 Zr at 2.62 Å and 3 Rb (2 at 3.44 and 1 at 3.51 Å). The shortest Rb–Cu distance is 3.77 Å, Rb–Rb 3.82 Å, Cu–Cu 3.82 Å and Zr–Zr 3.82 Å.", "Formation energy: −1.503 eV per atom, from bcc Rb (space group Im-3m), fcc Cu (space group Fm-3m), hcp Zr (space group P6_3/mmc) and orthorhombic S₈ (space group Fddd).", "Magnetism: no moments survive from a start with parallel spins.", "Band gap (LAK): 0.99 eV, direct, at Γ."]}, "run_times": {"this_calculation": ["The learned potential PET-MAD, first guess at the structure, which DFT may not use (12 atoms): 14 s on 4 vCPUs (Intel Xeon).", "VASP, LAK single point, 2 runs (12 atoms): 5.0 min (20 k-points, spin-polarised, light settings) and 6.0 min (80 k-points) on 4 vCPUs.", "The learned potential PET-OMat, finite-difference Hessian to precondition DFT's relaxation (12 atoms): 8 s on 4 vCPUs (AMD EPYC).", "VASP, LAK relaxation (12 atoms, 48 k-points, 8 steps): 7.7 min on 16 vCPUs (AMD EPYC).", "VASP, LAK single point with band energies (12 atoms, 80 k-points, bands at 107 k-points): 8.7 min on 16 vCPUs (AMD EPYC).", "Together these used 5.1 vCPU-hours."]}}